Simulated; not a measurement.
{"step": "the O vacancy + H₂ → 2 H on its cations", "site": "a vacancy of O", "place": "2.0 Å into the amorphous InGaZnO₄ from interface 2, amorphous InGaZnO₄ over amorphous HfO₂", "stack": "amorphous HfO₂ on amorphous InGaZnO₄", "series": ["the reactions of one O vacancy (at O133, a vacancy of O) in a stack of amorphous HfO₂ on amorphous InGaZnO₄, by the reagent", "the step the O vacancy + H₂ → 2 H on its cations, at the O vacancy of amorphous InGaZnO₄ in a stack of amorphous HfO₂ on amorphous InGaZnO₄, by its depth at interface 2, amorphous InGaZnO₄ over amorphous HfO₂", "the O vacancy + H₂ → 2 H on its cations, at the vacancy that O133 leaves in a stack of amorphous HfO₂ on amorphous InGa₃Zn₂O₈, and in stacks made from the same glass, by the channel's share of In among In and Ga"], "model": "The clean cell has 260 atoms and is 11.0 × 11.0 Å in the plane. It repeats 14 Å of amorphous InGaZnO₄ and 12 Å of amorphous HfO₂, with no vacuum. The periodic stack has 14 Å of amorphous InGaZnO₄ and 12 Å of amorphous HfO₂, with two abrupt interfaces and no hydrogen. Both glasses were melted and quenched together, with walls to keep their cations from mixing, on the learned potential NEP89, and then annealed on the learned potential PET-MAD, while a restraint kept the layers from polarising along the normal. This one was chosen from 8 that r²SCAN relaxed, by their energies, gaps, built-in fields and odd coordinations. r²SCAN aged it by keeping whichever of 280 local disturbances lowered it, and relaxed its atoms and its period at a fixed area. It is one model of many possible local structures.", "method": "Plane-wave PAW DFT in our DFT code, with waves that fade out about a cutoff of 510 eV and end at 561, the one k-point (¼, ¼, ¼) and 0.01 eV of Gaussian smearing. A model of springs sketched routes for this step, with its possible partners and the sides from which they meet. A learned potential followed those, and proposed 2 routes. The meta-GGA r²SCAN took a single point at each one's top, and relaxed the ends of each, with all atoms free in a fixed lattice. It ran a climbing-image nudged elastic band of five inner images on 2 of them, and the one with about the lowest top is given, with a preference for the named bonds and for low ends. That path dipped under an end, so it was run again from the dip. The screened hybrid HSE06 then relaxed that route's ends and band again. The values in the double range-separated hybrid HISS are single points on HSE06's structures. The values in r²SCAN+rVV10 and the GGA RPBE are single points on r²SCAN's structures. The periodic images of each stage's fitted dipole are removed by this study's own model of layered dielectrics. Every functional's start, top and end were solved with a search for lower electronic states. This is one step at one site of one model, and another mechanism can be lower. The energies have no vibrations, tunnelling or temperature.", "known_errors": "Against 10 measured activation energies of H₂'s reaction with dangling bonds and of the H's loss, with zero-point terms, HSE06 was 0.35 eV off on average (16% of their size). That missed our marks, but beat predicting no change between like cases. The others' mean misses were: HISS 0.36 eV (17%), r²SCAN 0.39 eV (18%). At the Si and Ge of a channel, its barriers counted from H₂ in the gas were on average 0.33 eV too low (21%), and its energies to free an H atom 0.48 eV too high (18%). Some of the measured barriers count from H₂ dissolved in the oxide, which could move that first error by 0.1 eV (6%) either way. Those are all in Si, SiGe, SiC or SiO₂, and no other material's, passivant's or step's energy was checked. In 162 cases drawn at random, a wider search from another seed found a top over 0.1 eV lower in r²SCAN for 11, by up to 1.05 eV (65% of its barrier). In 124 cases, VASP's r²SCAN barrier on the same structures differed by 0.01 eV on average (0.9%). A site alone was relaxed once from the clean stack's structure, with no search for lower forms. ", "notes": ["The two paths differ in whether Ga1–O93, In32–O70 and In38–H261 change, so some of the functionals' spread may come from that."], "conventions": "The reaction energy is the end's less the start's. Each is this route's own local minimum, with the reactants or the products side by side, and their lowest form can lie well under it. Atoms keep their numbers in the clean stack, but for added ones and the site's own H, which follow those, and z runs across the layers. Each near atom is given in one periodic image, so a bond may cross the cell's edge. An IAO charge is an atom's charge in our DFT code's intrinsic atomic orbitals.", "bonds_in_HSE06": {"broken": ["Ga10–In38", "In32–O233", "H261–H262"], "formed": ["Ga1–O93", "Ga7–H261", "Ga10–H262", "In32–O70", "In38–H262"]}, "barrier_eV": {"HSE06": 0.89, "HISS": 0.99, "r²SCAN": 0.78, "r²SCAN+rVV10": 0.79, "RPBE": 0.89}, "reverse_barrier_eV": {"HSE06": 1.14, "HISS": 1.29, "r²SCAN": 1.09, "r²SCAN+rVV10": 1.08, "RPBE": 0.94}, "reaction_energy_eV": {"HSE06": -0.25, "HISS": -0.3, "r²SCAN": -0.31, "r²SCAN+rVV10": -0.29, "RPBE": -0.05}, "eV over the neutral site alone and H₂ in the gas": {"start": {"HSE06": 0.71, "HISS": 0.64, "r²SCAN": 0.65, "r²SCAN+rVV10": 0.5, "RPBE": 0.91}, "top": {"HSE06": 1.6, "HISS": 1.63, "r²SCAN": 1.43, "r²SCAN+rVV10": 1.3, "RPBE": 1.81}, "end": {"HSE06": 0.46, "HISS": 0.34, "r²SCAN": 0.34, "r²SCAN+rVV10": 0.21, "RPBE": 0.87}}, "agreement_of_the_functionals": {"spread_of_the_barrier": "0.21 eV, or 24% of HSE06's barrier", "all_give_the_reaction_energy_one_sign": true}, "paths": {"HSE06": {"distance_along_it_angstrom": [0.0, 0.96, 1.84, 2.62, 3.8, 5.12, 6.45], "uncorrected_energy_eV": [0.0, 0.03, 0.34, 0.89, -0.02, -0.11, -0.25], "lengths_angstrom": {"Ga1–O93": [2.8, 3.11, 3.14, 3.17, 3.17, 2.76, 2.11], "Ga7–H261": [2.34, 2.27, 1.94, 1.63, 1.54, 1.57, 1.61], "Ga10–In38": [2.73, 2.71, 2.74, 2.93, 3.25, 3.27, 3.26], "Ga10–H261": [3.34, 3.31, 3.0, 2.73, 2.85, 2.75, 2.56], "Ga10–H262": [2.6, 2.56, 2.28, 1.87, 1.62, 1.61, 1.63], "In32–O70": [2.65, 2.68, 2.66, 2.63, 2.56, 2.47, 2.34], "In32–O233": [2.32, 2.35, 2.4, 2.38, 2.42, 2.6, 2.85], "In38–H261": [2.86, 2.89, 2.73, 2.67, 2.65, 2.19, 2.16], "In38–H262": [2.58, 2.58, 2.3, 2.02, 1.87, 1.88, 1.87], "Zn43–H262": [4.6, 4.48, 3.85, 3.53, 3.14, 3.39, 3.86], "H261–H262": [0.76, 0.76, 0.77, 1.05, 2.13, 2.21, 2.26]}}, "r²SCAN": {"distance_along_it_angstrom": [0.0, 1.28, 2.71, 3.78, 4.6, 5.72, 6.72], "uncorrected_energy_eV": [0.0, 0.04, 0.78, -0.06, -0.13, -0.22, -0.31], "lengths_angstrom": {"Ga7–H261": [2.3, 2.2, 1.62, 1.53, 1.55, 1.58, 1.61], "Ga10–In38": [2.73, 2.71, 2.93, 3.23, 3.25, 3.28, 3.26], "Ga10–H261": [3.35, 3.29, 2.72, 2.89, 2.84, 2.76, 2.6], "Ga10–H262": [2.61, 2.54, 1.86, 1.61, 1.61, 1.6, 1.61], "In32–O233": [2.36, 2.41, 2.41, 2.43, 2.55, 2.69, 2.85], "In38–H261": [2.86, 2.85, 2.67, 2.72, 2.34, 2.15, 2.12], "In38–H262": [2.58, 2.52, 2.03, 1.88, 1.89, 1.91, 1.9], "Zn43–H262": [4.56, 4.29, 3.48, 3.09, 3.18, 3.43, 3.83], "H261–H262": [0.76, 0.77, 1.05, 2.11, 2.19, 2.23, 2.27]}}}, "hydrogen's_vibrations_in_r²SCAN": {"moving_atoms_with_all_others_held": ["H261", "H262"], "harmonic_modes_per_cm": {"start": [527, 637, 668, 697, 867, 3969], "top": ["568i", 743, 956, 1170, 1269, 1697], "end": [477, 588, 788, 977, 1731, 1885], "H₂ in the gas": [4437]}, "zero_point_energy_to_add_eV": {"barrier": {"H": -0.095, "D": -0.067}, "top_over_H₂_in_the_gas": {"H": 0.09, "D": 0.06}, "reverse_barrier": {"H": -0.038, "D": -0.027}, "reaction_energy": {"H": -0.057, "D": -0.04}}}, "rates": {"about": "Estimates as (kT/h) exp(−barrier/kT), with any zero-point term above, and with no entropy or tunnelling. They are for atoms that already lie as at that end, so the supply of a reactant isn't in them. A barrier under 0.15 eV has none, nor has a path with no top between its ends, or an end that is held or that lies over a dip. The isotope ratio is from the harmonic partition functions of the modes above. An error of 0.1 eV is a factor of 18 at 125 °C, and of 6 at 400 °C.", "forward at 125 °C": {"log10_per_second": {"HSE06": 2.9, "HISS": 1.6, "r²SCAN": 4.2, "r²SCAN+rVV10": 4.1, "RPBE": 2.9}, "spread_in_decades": 2.6, "rate_over_that_with_D_for_every_moving_H": 3.0}, "forward at 400 °C": {"log10_per_second": {"HSE06": 7.2, "HISS": 6.4, "r²SCAN": 8.0, "r²SCAN+rVV10": 7.9, "RPBE": 7.2}, "spread_in_decades": 1.6, "rate_over_that_with_D_for_every_moving_H": 2.3}, "reverse at 125 °C": {"log10_per_second": {"HSE06": -1.0, "HISS": -2.9, "r²SCAN": -0.4, "r²SCAN+rVV10": -0.3, "RPBE": 1.5}, "spread_in_decades": 4.4, "rate_over_that_with_D_for_every_moving_H": 1.7}, "reverse at 400 °C": {"log10_per_second": {"HSE06": 4.9, "HISS": 3.8, "r²SCAN": 5.3, "r²SCAN+rVV10": 5.3, "RPBE": 6.4}, "spread_in_decades": 2.6, "rate_over_that_with_D_for_every_moving_H": 1.6}}, "electrons_in_HSE06": {"gap of amorphous InGaZnO₄, eV": 2.62, "start": {"iao_charges": {"H261": 0.11, "H262": -0.04, "Ga7": 1.02, "Ga10": 0.7, "Zn43": 1.5, "In38": 0.81}, "localised orbitals over the valence edge of amorphous InGaZnO₄": [{"eV": 0.94, "spin": "both", "filling": 1.0, "largest_shares": {"Ga10": 0.22, "In38": 0.18, "O98": 0.07, "O203": 0.07}}]}, "top": {"iao_charges": {"H261": -0.1, "H262": 0.03, "Ga7": 0.91, "Ga10": 0.8, "Zn43": 1.5, "In38": 0.96}, "localised orbitals over the valence edge of amorphous InGaZnO₄": [{"eV": 1.33, "spin": "both", "filling": 1.0, "largest_shares": {"H261": 0.19, "H262": 0.14, "Ga10": 0.12, "In38": 0.08}}]}, "end": {"iao_charges": {"H261": -0.22, "H262": -0.17, "Ga7": 0.91, "Ga10": 0.96, "Zn43": 1.49, "In38": 1.09}, "localised orbitals over the valence edge of amorphous InGaZnO₄": [{"eV": 5.15, "spin": "both", "filling": 0.0, "largest_shares": {"In38": 0.08, "H262": 0.04, "H261": 0.03, "Ga10": 0.03}}]}}, "ends_in_HSE06": {"start": [{"atom": "H261", "bonds_angstrom": {"H262": 0.761}}, {"atom": "H262", "bonds_angstrom": {"H261": 0.761}}, {"atom": "Ga7", "bonds_angstrom": {"O74": 1.84, "O225": 1.858, "O107": 1.86, "O181": 1.872}, "bond_angles_degrees": [86.7, 89.6, 96.8, 100.0, 116.7, 146.4]}, {"atom": "Ga10", "bonds_angstrom": {"O203": 1.866, "O222": 1.916, "O233": 1.949, "In38": 2.727}, "bond_angles_degrees": [96.6, 102.7, 104.1, 107.3, 110.9, 131.9]}, {"atom": "Zn43", "bonds_angstrom": {"O81": 1.886, "O69": 1.919, "O228": 2.007, "O245": 2.247}, "bond_angles_degrees": [89.3, 90.5, 92.8, 107.8, 110.9, 155.1]}, {"atom": "In38", "bonds_angstrom": {"O98": 2.086, "O134": 2.214, "O228": 2.288, "O62": 2.468, "Ga10": 2.727}}], "end": [{"atom": "H261", "bonds_angstrom": {"Ga7": 1.611}}, {"atom": "H262", "bonds_angstrom": {"Ga10": 1.627, "In38": 1.874}, "bond_angles_degrees": [136.8]}, {"atom": "Ga7", "bonds_angstrom": {"H261": 1.611, "O74": 1.888, "O225": 1.917, "O181": 1.951, "O107": 1.98}}, {"atom": "Ga10", "bonds_angstrom": {"H262": 1.627, "O233": 1.834, "O222": 1.835, "O203": 1.857}, "bond_angles_degrees": [96.2, 102.3, 104.0, 111.9, 119.8, 120.1]}, {"atom": "Zn43", "bonds_angstrom": {"O81": 1.87, "O69": 1.902, "O228": 2.016, "O245": 2.207}, "bond_angles_degrees": [91.3, 91.9, 92.2, 114.4, 115.9, 147.6]}, {"atom": "In38", "bonds_angstrom": {"H262": 1.874, "O98": 2.019, "O134": 2.183, "O228": 2.203, "O62": 2.273}}]}, "near_atoms_in_HSE06_angstrom": {"start": {"H262": [-0.29, 0.27, -1.16], "H261": [0.06, 0.13, -1.81], "Ga10": [-0.92, 1.0, 1.26], "In38": [1.63, 0.33, 0.57], "Ga7": [-1.08, -1.72, -0.96], "O233": [-1.61, 1.95, -0.3], "O107": [-2.46, -0.47, -0.79], "O98": [2.42, -0.42, -1.21], "O62": [1.52, 2.22, -1.02], "O181": [-0.82, -2.88, 0.49], "O222": [-2.37, -0.04, 1.97], "O74": [0.31, -2.32, -1.99], "O86": [1.06, 0.27, -3.34], "In36": [-1.76, -2.06, 2.21], "O228": [2.59, -1.22, 1.95], "O203": [-0.93, 2.31, 2.58], "Zn43": [1.3, -2.76, 1.92], "Hf152": [-2.66, 1.25, -2.01], "O69": [0.08, -1.88, 3.12], "O123": [1.76, 1.02, 3.25], "O224": [-1.8, 0.02, -3.39], "Ga13": [-3.81, -0.49, 0.58], "Hf148": [2.08, -1.74, -2.84], "O225": [-2.18, -2.77, -2.02], "O134": [3.41, 1.56, 1.03], "O231": [-4.13, 1.4, 0.57], "In22": [1.69, -0.92, 4.0], "O81": [1.81, -4.04, 0.63], "Ga6": [-0.14, 3.87, 2.08], "Hf157": [-0.38, 0.94, -4.56], "In32": [-3.23, 3.52, 0.23], "Hf150": [-0.73, -3.99, -3.0], "O93": [-3.41, 3.57, 2.31], "O245": [1.87, -4.17, 3.57], "Zn54": [2.35, -5.4, 2.11], "O70": [-3.67, -4.98, 1.0], "Ga1": [5.06, 4.33, 3.24]}, "top, those over 0.1 Å from the start": {"H262": [0.0, 0.0, 0.0], "H261": [-0.12, -0.27, -1.01], "In38": [1.87, 0.39, 0.66], "Ga7": [-0.99, -1.64, -1.03], "O107": [-2.57, -0.47, -0.82], "O74": [0.41, -2.5, -1.98], "O203": [-0.58, 2.28, 2.56], "O69": [0.08, -1.8, 3.06], "O123": [1.79, 0.96, 3.08], "O134": [3.52, 1.68, 1.12], "O231": [-4.08, 1.47, 0.63], "Ga6": [-0.16, 3.97, 1.99], "O93": [-3.09, 3.54, 2.3], "Ga1": [5.0, 4.43, 3.2]}, "end, those over 0.1 Å from the start": {"H262": [0.4, 0.92, 1.46], "H261": [-0.02, -0.74, -0.01], "Ga10": [-1.2, 1.12, 1.29], "In38": [1.82, 0.31, 0.41], "Ga7": [-0.99, -1.67, -0.91], "O233": [-1.4, 1.74, -0.42], "O107": [-2.59, -0.51, -0.86], "O98": [2.59, -0.51, -1.27], "O62": [1.57, 2.09, -0.98], "O181": [-1.15, -3.16, 0.34], "O222": [-2.35, -0.16, 1.93], "In36": [-1.76, -2.19, 2.11], "O228": [2.57, -1.16, 1.88], "O203": [-1.38, 2.47, 2.55], "O69": [0.1, -1.88, 2.99], "O225": [-2.12, -2.68, -2.08], "O231": [-4.0, 1.5, 0.68], "O81": [1.72, -4.07, 0.6], "In32": [-3.34, 3.71, 0.28], "O93": [-3.87, 3.76, 2.39], "O70": [-3.67, -5.06, 0.91], "Ga1": [5.23, 4.33, 3.11]}}, "other_routes_in_r²SCAN": ["Its top lies 0.37 eV over the given one's."], "run_times": ["r²SCAN relaxation in our DFT code (260 atoms): 120 s on 16 vCPUs (AMD EPYC).", "r²SCAN single point with a search for lower states in our DFT code, 5 runs (259 to 261 atoms): 162 to 277 s each on 32 vCPUs (AMD EPYC, Intel Xeon).", "sketches of the reaction's routes from a model of springs: 4 s on 2 vCPUs (AMD EPYC).", "searches for saddles and their ends with a learned potential, and not DFT (261 atoms): 142 s on one shared H100.", "r²SCAN single point in our DFT code, 2 runs (261 atoms): 75 to 95 s each on 16 vCPUs (AMD EPYC, Intel Xeon).", "r²SCAN relaxation of a reaction's end in our DFT code, 7 runs (259 to 261 atoms): 139 to 422 s each on 16 vCPUs (AMD EPYC, Intel Xeon).", "r²SCAN elastic band in our DFT code, 3 runs (261 atoms): 1,103 to 1,499 s each on 32 vCPUs (AMD EPYC, Intel Xeon).", "HSE06 relaxation in our DFT code (260 atoms): 395 s on 32 vCPUs (AMD EPYC).", "HSE06 single point with a search for lower states in our DFT code (260 atoms): 70 s on one H100.", "HSE06 relaxation of a reaction's end in our DFT code, 3 runs (259 to 261 atoms): 22 to 28 s each on one H200.", "HSE06 elastic band in our DFT code (261 atoms): 212 s on one H200.", "HSE06 single point with a search for lower states in our DFT code, 4 runs (259 to 261 atoms): 58 to 60 s each on one H200.", "HISS single point with a search for lower states in our DFT code, 5 runs (259 to 261 atoms): 77 to 98 s each on one H200.", "RPBE single point with a search for lower states in our DFT code, 5 runs (259 to 261 atoms): 87 to 161 s each on 32 vCPUs (AMD EPYC, Intel Xeon).", "r²SCAN+rVV10 single point with a search for lower states in our DFT code, 5 runs (259 to 261 atoms): 98 to 200 s each on 32 vCPUs (AMD EPYC, Intel Xeon).", "r²SCAN displacements of hydrogen in our DFT code, 3 runs (261 atoms): 441 to 943 s each on 16 vCPUs (AMD EPYC, Intel Xeon)."]}